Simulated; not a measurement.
{"formula": "Ba5In", "space_group": "C2/m", "property": "magnetic ground state among collinear orders", "method": {"name": "r²SCAN", "program": "dft", "known_error": "On metals with no moment on V to Ni or in an f shell in our tests, it told rightly whether a magnet has a net moment or is an antiferromagnet in 4 of 7, gave moments to 7 of 18 that have no magnetic order, and made weak magnets' moments several times too large. Its competing phases and elements may have used any of our builds. Put on one zero, their energies agreed within 0.13 meV per atom in nine of ten, but about one magnetic run in fifty ended in another state."}, "notes": ["The moments are spins alone, and a site's is that within a sphere whose radius is about 0.4 of its atom's shortest bond.", "A label such as Ba1 counts that element's sites, in the structure's order."], "caution": "Some of these results are doubtful; see the notes after them.", "values": {"magnetic_order": "antiferromagnetic", "kind_of_order_is_decided_in_this_method": false, "net_moment_μB_per_formula_unit": 0.0, "site_moments_μB": {"Ba1": [0.17, -0.17], "Ba3": [0.1, -0.1]}}, "structure": {"cell": {"a": 15.44, "b": 4.479, "c": 10.846, "beta": 113.97}, "sites": [["Ba", "2a", 0, 0, 0], ["Ba", "4i", 0.3412, 0, 0.2283], ["Ba", "4i", 0.371, 0, 0.6268], ["In", "2c", 0, 0, 0.5]], "relaxed_in": "r²SCAN", "starting_structure": "a calculated one from the Alexandria database"}, "ground_state": {"method": "r²SCAN", "program": "dft", "energy_above_hull_meV_per_atom": 24}, "notes_on_the_results": {"notes": ["By their coarse meshes of k-points, the list's energies can be several meV off.", "The magnetic order is undecided, since the lowest states are too close to rank with confidence. The values are for one of them. Spins are parallel out to 4.48 Å, and opposed in all of the Ba3–Ba3 pairs at 5.69 Å and in none of the Ba1–Ba3 pairs at 6.88 Å. DFT often gives a metal weak moments that the real one lacks, so this one's may not be real.", "This is the lowest state found from six collinear starts. The list's distances and energies, per magnetic atom, are from rougher runs with fewer k-points, on the structure to which parallel spins first relaxed. With the two compared states relaxed and with the full k-points, this state lies 3.4 meV per magnetic atom below parallel spins. The list leaves out the state without moments, which lies at +30. The atoms that count as magnetic here are 3/5 of the Ba.", "The list's differences are far larger than the final runs', so its states probably have other fillings of the orbitals, and those differences aren't couplings of the spins."]}}